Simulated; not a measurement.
{"formula": "BaGe(BO3)2", "space_group": "R-3", "property": "elastic stiffness", "method": {"name": "r²SCAN, from the stresses under strains of about 1% with the atoms relaxed, at 0 K", "program": "dft", "known_error": "In our tests of r²SCAN on semiconductors and insulators without moments, the bulk modulus was typically 6% from the measured one (167 crystals), and the shear modulus 4%, mostly too high (57)."}, "notes": ["The constants are the independent ones, in Voigt's notation, with x along a and y in the plane of a and b.", "The first three moduli are a polycrystal's, as Hill's means of Reuss's and Voigt's bounds, and they give the sound speeds and the Debye temperature. The hydrostatic bulk modulus is a single crystal's, in the limit of zero pressure. The minimum conductivity is Cahill's estimate of what vibrations alone would carry in the same solid fully disordered, at high temperature, and isn't the crystal's.", "An elastically stable crystal can still have unstable vibrations.", "The remaining notes are on the crystal's structure and ground state.", "The gap in r²SCAN is typically 20 to 30% too narrow, by our tests."], "caution": "Some of these results are doubtful; see the notes after them.", "structure": {"cell": {"a": 4.852, "c": 17.273}, "sites": [["Ba", "3a", 0, 0, 0], ["Ge", "3b", 0, 0, 0.5], ["B", "6c", 0, 0, 0.2253], ["O", "18f", 0.0193, 0.4318, 0.8974]], "relaxed_in": "r²SCAN", "starting_structure": "a calculated one from the Open Quantum Materials Database"}, "values": {"bulk_modulus_GPa": 123, "shear_modulus_GPa": 53.1, "young_modulus_GPa": 139, "poisson_ratio": 0.31, "elastically_stable": true, "elastic_constants_GPa": {"C11": 288, "C12": 80.4, "C13": 88.0, "C33": 118, "C44": 36.0, "C14": 15.2, "C15": -20.6}, "density_g_per_cm3": 4.63, "hydrostatic_bulk_modulus_GPa": 111, "bulk_modulus_bounds_GPa": [111, 134], "shear_modulus_bounds_GPa": [41.8, 64.3], "universal_anisotropy_index": 2.9, "bulk_over_shear_modulus": 2.31, "young_moduli_along_x_y_z_GPa": [199, 199, 76.3], "linear_compressibilities_along_x_y_z_per_TPa": [1.08, 1.08, 6.84], "longitudinal_sound_speed_km_per_s": 6.46, "transverse_sound_speed_km_per_s": 3.38, "mean_sound_speed_km_per_s": 3.78, "debye_temperature_K": 496, "minimum_lattice_thermal_conductivity_W_per_m_K": 1.4}, "ground_state": {"method": "r²SCAN", "program": "dft", "energy_above_hull_meV_per_atom": 30, "magnetic_order": "none"}, "notes_on_the_results": {"notes": ["The crystal is so anisotropic that its polycrystal's shear modulus, and what follows from that, is only a rough guide."]}, "run_times": {"this_property": ["r²SCAN relaxation in a fixed cell for the elastic constants, 5 runs (10 atoms, 196 k-points): from 6 s (2 steps) to 14 s (5 steps) on 16 vCPUs (AMD EPYC), summing to 59 s."]}}